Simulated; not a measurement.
{"formula": "CaBiCuS3", "space_group": "P2_1/m", "property": "surface energy and band edges", "of": {"face": "(0 0 1)", "termination": "S, with S at 0.23 Å and Bi at 0.32 Å beneath it as cut"}, "method": {"name": "r²SCAN on a slab, with HSE06 for the band edges that are marked so", "program": "dft", "known_error": "In our tests on ten faces, ionisation energies were on average 0.4 eV off in HSE06 and 0.8 in r²SCAN, and up to 1.1 and 1.7 too low (MgO), and seven faces' affinities 0.3 and 0.4 eV off on average, and up to 0.9 and 1.2; the surface energy is untested."}, "notes": ["The cut breaks 6.2 Bi–S (2.81 Å) and 6.2 Ca–S (3.08 Å) bonds per nm², for the two new faces together.", "The slab is bare and stoichiometric. A learned potential (PET-OMat) chose its cut and starting positions, from which r²SCAN relaxed it, with its middle held. A reconstruction may have been missed.", "The remaining notes are on the crystal's structure and ground state.", "r²SCAN puts Cu's and Ag's filled d levels too high, so such a compound's gap is typically 0.6 to 1.1 eV too narrow, and can close.", "With spin–orbit coupling a gap in r²SCAN is usually too narrow, so it needn't be nearer the real one than the gap without."], "structure": {"cell": {"a": 8.256, "b": 3.881, "c": 8.512, "beta": 101.06}, "sites": [["Ca", "2e", 0.1717, 0.25, 0.2329], ["Bi", "2e", 0.6644, 0.25, 0.1734], ["Cu", "2e", 0.0818, 0.25, 0.5799], ["S", "2e", 0.099, 0.25, 0.8647], ["S", "2e", 0.5873, 0.25, 0.8367], ["S", "2e", 0.789, 0.25, 0.5041]], "relaxed_in": "r²SCAN", "starting_structure": "a calculated one from the Alexandria database", "slab": {"atoms": 36, "thickness_A": 25.1, "surface_cell": {"a": 3.88, "b": 8.26, "gamma": 90.0}}}, "values": {"surface_energy_J_per_m2": 0.36, "ionisation_energy_eV": 4.82, "electron_affinity_eV": 3.49, "ionisation_energy_hse06_eV": 5.41, "electron_affinity_hse06_eV": 3.44, "gap_at_face_eV": 1.33, "tensile_surface_stress_averaged_over_directions_N_per_m": 1.7, "outer_atoms_move_out_from_slab_middle_A": {"S": 0.01}}, "ground_state": {"method": "r²SCAN", "program": "dft", "energy_above_hull_meV_per_atom": 57, "magnetic_order": "none"}, "notes_on_the_results": {"notes": ["The values leave out spin–orbit coupling, which takes the crystal's gap from 1.33 to 0.60 eV, and can move both band edges."]}, "run_times": {"this_property": ["The learned potential PET-OMat, first guess at the structure, which DFT may not use (12 atoms): 10 s on 4 vCPUs (AMD EPYC).", "The learned potential PET-OMat, screening and relaxations of candidate slabs, 3 runs (at most 128 atoms): from 41 s (1 face) to 4.9 min (14 faces) on 16 vCPUs, summing to 6.5 min.", "r²SCAN relaxation in a fixed cell, 6 runs (10 k-points, cell with vacuum): from 10 s (24 atoms, 6 steps) to 21 s (36 atoms, 7 steps) on 16 vCPUs, summing to 85 s.", "r²SCAN single point, 9 runs: from 14 s (12 atoms, 54 k-points) to 53 s (24 atoms, 12 k-points, cell with vacuum) on 4 vCPUs (Intel Xeon), summing to 4.7 min.", "r²SCAN single point, 3 runs (36 atoms, cell with vacuum): from 13 s to 24 s (both of those: 18 k-points) on 16 vCPUs, summing to 50 s.", "r²SCAN single point with band energies, 3 runs (36 atoms, cell with vacuum): from 28 s to 37 s (both of those: 18 k-points, bands at 26 k-points) on 16 vCPUs (AMD EPYC), summing to 1.7 min.", "r²SCAN single point with band energies, 2 runs (12 atoms, bands at 1 k-point): 11 s (30 k-points) and 16 s (72 k-points) on 4 vCPUs (Intel Xeon).", "HSE06 single point with band energies (12 atoms, 72 k-points, bands at 3 k-points): 23 s on 16 vCPUs (AMD EPYC).", "HSE06 single point, 3 runs (24 atoms, 8 k-points, cell with vacuum): 23 to 59 s each on 16 vCPUs (AMD EPYC), summing to 1.8 min.", "Together these used 3.7 vCPU-hours.", "These runs were for 3 cuts of its faces together."]}}